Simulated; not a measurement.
{"series": "Guests making the same hops into vacancies of amorphous Ru₇₀Ta₃₀, in which only the guest changes", "guest": "Y", "host": "amorphous Ru₇₀Ta₃₀", "what": "One Y atom on a site of Ru, hopping into a vacancy of that site's element beside it. A real glass needn't diffuse by vacancies, which can close up, above all when it's warm.", "method": "Plane-wave PAW DFT in our DFT code, in neutral cells at the host's own lattice, with a Gaussian smearing of 0.1 eV and no vibrational terms. r²SCAN relaxed the atoms to about 0.025 eV/Å, and ran climbing-image elastic bands to 0.06, at the one k-point (¼, ¼, ¼) and without the program's default test that a top has only one unstable direction. Its energies are single points with a search for lower electronic states, on a shifted 2×2×2 mesh, with a smooth cutoff centred on 510 eV, and are extrapolated to no smearing. PBEsol and RPBE have the same structures, scaled to the host's volume in that functional, with no relaxation or search of their own, so a very low barrier can come out negative. They start from r²SCAN's state, or for a foreign guest from V to Ni afresh, with a moment on it.", "search": "The learned potential PET-MAD-S 1.6 tried 24 random vacancies, each with up to three of its nearest like atoms. 16 stayed open at both ends of a hop with a barrier, and each took its easiest such hop. r²SCAN ran 12 of them for the host's own atom, and these are among those that it confirmed. So they aren't a fair sample of all its sites, and probably favour that atom over a guest. A guest starts from that atom's band. The potential also relaxed three bowed paths for it, and r²SCAN ran the lowest that went another way, if that was about as low. Other neighbours' hops, and the vacancy's way back round the guest, weren't tried.", "definitions": "The substitution energy is that of exchanging a host atom for the guest, with both elements as reservoirs. It and the binding count from any lower state to which the host relaxed once its atom was put back (host_settled_by_eV). A vacancy's formation energy is against its own element too. The binding is positive where the guest makes the vacancy cheaper to form. The barrier is the path's top over its start. The activation over the host's own atom is the guest's barrier, less that atom's on the same hop and less the binding. An element's reference is its crystal, relaxed in each functional: hexagonal close-packed Y (μB an atom: 0.7 in r²SCAN, though the real metal is no magnet); hexagonal close-packed Ru. A rate is (kT/h) exp(−barrier/kT), with that prefactor assumed, for a guest that is already at the start. It ignores the hop back, and so is no rate of diffusion. Neighbours lie within 0.45 Å of the sum of the two covalent radii. Charges and volumes are Bader's, and are null where the program warned of unstable basins at or beside the guest, and for Be, whose charges proved erratic. Moments are Hirshfeld's, and in a host that is otherwise no magnet a small one on the cell alone may be an artefact. atoms_near lists those within 3.6 Å of the guest, by their x, y and z from it in Å. band is at the one k-point, and gives each image's distance of the guest from its start in Å, and its energy in eV. Of the other bands, an unfinished one was usually stopped as too high, so its top is no saddle, and one to no well ends under 0.05 eV below its top. band's_warnings are the program's own codes. estimated_change_at_a_relaxed_volume_eV comes from the pressures and the bulk modulus, and isn't included in any value.", "lab_check": "This missed its check. In 14 cases in glasses of metals alone, changes between guests in the main method's mean activation over the host's own atom were set against those in measured activation energies of diffusion (Hahn et al., 1987; Dörner and Mehrer, 1991; Sharma et al., 1994; Faupel et al., 2003). They were off by a mean of 0.28 eV, or 99% of their measured size, and 3 of the 6 over 0.3 eV had the right sign. No barrier, binding, substitution energy or vacancy's energy was checked by itself.", "known_errors": "Sites differ, and one guest's barriers in one host scatter by a median 60% of their mean. A missed path leaves a barrier too high. Twice as many bowed paths from another seed moved 48 barriers by a mean of 0.000 eV (0.0% of their mean size). Going from the one k-point to the mesh moved 1309 barriers of voids and vacancies by a mean of 0.05 eV (5% of their mean size), and a 3×3×3 mesh then moved 16 voids' barriers by a mean of 0.02 eV (1% of their mean size). VASP's r²SCAN, on the same structures, differed from 23 barriers by a mean of 0.005 eV (0.5% of their mean size). The test of a top's order left 13 voids' barriers unchanged, 12 of them in metallic glasses. Three more, in trial cells of nitrides, gave no comparison, as the repeat found a lower start. No larger cell was tried.", "the_host": {"cells": "3 periodic cells with no surface, chosen from four or five for a low energy and no strong Bragg peak, though so small a cell can be partly ordered or demixed. Learned potentials quenched them from the melt (NEP89, under 1 GPa, at about 100 K/ps; PET-MAD-S 1.6 at about 60 K/ps). The learned PET-MAD-S 1.6 annealed each briefly and kept whichever of 460 or more local disturbances, swaps of unlike atoms among them, lowered it, and r²SCAN relaxed it to about zero stress. Such a glass can still settle further, and a deposited film can be more porous, less pure or crystalline.", "atoms_in_a_cell": {"Ru": 70, "Ta": 30}, "in_r²SCAN_without_spin": {"density_g_cm3": 13.65, "one_cell's_rough_bulk_modulus_GPa": 280, "states_at_the_Fermi_level_per_eV_and_atom": 0.82, "mean_Bader_charges_e": {"Ru": -0.55, "Ta": 1.28}}}, "over_the_hops": {"on_Ru_sites": {"substitution_energy_eV": {"count": 4, "mean": {"r²SCAN": 0.85, "PBEsol": 0.81, "RPBE": 0.81}, "r²SCAN's_range": [0.48, 1.28], "r²SCAN's_standard_error": 0.17, "methods'_agreement_beyond_0.05_eV": {"on_each_member's_sign": {"agree": 4, "disagree": 0}, "on_each_pair's_order": {"agree": 6, "disagree": 0}}}, "binding_to_the_vacancy_eV": {"count": 1, "mean": {"r²SCAN": 2.12, "PBEsol": 2.08, "RPBE": 2.01}, "methods'_agreement_beyond_0.05_eV": {"on_each_member's_sign": {"agree": 1, "disagree": 0}}}, "barrier_eV": {"count": 1, "mean": {"r²SCAN": 0.48, "PBEsol": 0.22, "RPBE": 0.35}, "methods'_agreement_beyond_0.05_eV": {"on_each_member's_sign": {"agree": 1, "disagree": 0}}}, "activation_over_the_host's_own_atom_eV": {"count": 1, "mean": {"r²SCAN": -2.34, "PBEsol": -2.42, "RPBE": -2.24}, "methods'_agreement_beyond_0.05_eV": {"on_each_member's_sign": {"agree": 1, "disagree": 0}}}}}, "hops": [{"hop": 1, "cell": 1, "between_sites_of": "Ru", "no_barrier": "From both sites the guest relaxed to within 1 Å of one place, so it makes no hop between them.", "no_binding": "The guest's places with and without the vacancy are 1.7 Å apart, so the difference between two sites might count as binding.", "doubts": ["At the start, the guest lies over 1 Å from its place in the hop of the host's own atom."], "substitution_energy_eV": {"r²SCAN": 0.92, "PBEsol": 0.9, "RPBE": 0.86}, "barrier_of_the_host's_own_atom_eV": {"r²SCAN": 0.1, "PBEsol": 0.12, "RPBE": 0.08}, "vacancy's_formation_energy_with_no_guest_eV": {"r²SCAN": 2.26, "PBEsol": 2.39, "RPBE": 2.13}, "in_r²SCAN": {"with_no_vacancy": {"distance_from_the_site_Å": 0.8, "neighbours": {"Ru": {"count": 9, "shortest_Å": 2.67, "mean_Å": 2.96}, "Ta": {"count": 5, "shortest_Å": 2.87, "mean_Å": 3.17}}, "charge_e": 1.46, "volume_Å³": 13.0, "moment_μB": 0.0}, "at_the_start": {"neighbours": {"Ru": {"count": 10, "shortest_Å": 2.58, "mean_Å": 3.15}, "Ta": {"count": 6, "shortest_Å": 2.95, "mean_Å": 3.35}}, "charge_e": 1.51, "volume_Å³": 14.0, "moment_μB": 0.0, "atoms_near": "Ru 2.18 0.53 -1.28; Ru -1.15 1.49 2.07; Ru -2.01 1.99 -0.40; Ru 2.02 -1.98 -0.61; Ta -2.80 -0.89 0.12; Ta 1.80 2.16 1.32; Ta -0.33 -2.58 -1.71; Ru 2.80 -0.26 1.47; Ru -0.87 -3.00 0.59; Ru -0.94 -1.28 2.77; Ru 1.27 -2.45 1.89; Ta 0.84 3.06 -1.50; Ta 0.83 0.44 3.39"}}}, {"hop": 2, "cell": 1, "between_sites_of": "Ru", "no_barrier": "From both sites the guest relaxed to within 1 Å of one place, so it makes no hop between them.", "no_binding": "The guest's places with and without the vacancy are 1.6 Å apart, so the difference between two sites might count as binding.", "doubts": ["At the start, the guest lies over 1 Å from its place in the hop of the host's own atom."], "substitution_energy_eV": {"r²SCAN": 0.74, "PBEsol": 0.64, "RPBE": 0.7}, "barrier_of_the_host's_own_atom_eV": {"r²SCAN": 0.73, "PBEsol": 0.59, "RPBE": 0.6}, "vacancy's_formation_energy_with_no_guest_eV": {"r²SCAN": 1.23, "PBEsol": 1.34, "RPBE": 1.17}, "in_r²SCAN": {"with_no_vacancy": {"distance_from_the_site_Å": 0.2, "neighbours": {"Ru": {"count": 11, "shortest_Å": 2.68, "mean_Å": 3.06}, "Ta": {"count": 5, "shortest_Å": 2.86, "mean_Å": 3.23}}, "charge_e": 1.43, "volume_Å³": 13.0, "moment_μB": 0.0}, "at_the_start": {"neighbours": {"Ru": {"count": 11, "shortest_Å": 2.67, "mean_Å": 3.18}, "Ta": {"count": 4, "shortest_Å": 2.9, "mean_Å": 3.02}}, "charge_e": 1.52, "volume_Å³": 14.1, "moment_μB": 0.0, "atoms_near": "Ru -0.44 -0.90 -2.48; Ru -0.83 0.57 2.58; Ta 1.86 -0.16 2.23; Ta 1.98 0.24 -2.25; Ta -2.59 0.81 -1.37; Ru -2.88 0.06 0.96; Ru 2.13 2.17 -0.46; Ta -1.76 -2.47 -0.85; Ru 0.62 2.64 1.76; Ru -1.86 2.50 0.92; Ru -0.21 3.17 -0.77; Ru 3.27 -0.47 -0.11; Ru -1.76 -2.01 2.02; Ru 1.94 -2.37 -1.36"}}}, {"hop": 3, "cell": 2, "between_sites_of": "Ru", "doubts": ["At the start, the guest lies over 1 Å from its place in the hop of the host's own atom."], "barrier_eV": {"r²SCAN": 0.48, "PBEsol": 0.22, "RPBE": 0.35}, "end_over_start_eV": {"r²SCAN": -0.1, "PBEsol": -0.37, "RPBE": -0.21}, "substitution_energy_eV": {"r²SCAN": 1.28, "PBEsol": 1.34, "RPBE": 1.27}, "binding_to_the_vacancy_eV": {"r²SCAN": 2.12, "PBEsol": 2.08, "RPBE": 2.01}, "activation_over_the_host's_own_atom_eV": {"r²SCAN": -2.34, "PBEsol": -2.42, "RPBE": -2.24}, "barrier_of_the_host's_own_atom_eV": {"r²SCAN": 0.7, "PBEsol": 0.56, "RPBE": 0.57}, "vacancy's_formation_energy_with_no_guest_eV": {"r²SCAN": 2.41, "PBEsol": 2.62, "RPBE": 2.3}, "log10_of_the_hop's_rate_per_s": {"100 °C": {"r²SCAN": 6.4, "PBEsol": 9.9, "RPBE": 8.2, "spread": 3.5}, "400 °C": {"r²SCAN": 9.6, "PBEsol": 11.5, "RPBE": 10.6, "spread": 1.9}}, "in_r²SCAN": {"with_no_vacancy": {"distance_from_the_site_Å": 0.7, "neighbours": {"Ru": {"count": 11, "shortest_Å": 2.57, "mean_Å": 2.98}, "Ta": {"count": 5, "shortest_Å": 2.9, "mean_Å": 3.37}}, "charge_e": 1.48, "volume_Å³": 12.7, "moment_μB": 0.0}, "at_the_start": {"neighbours": {"Ru": {"count": 12, "shortest_Å": 2.64, "mean_Å": 3.15}, "Ta": {"count": 7, "shortest_Å": 3.09, "mean_Å": 3.54}}, "charge_e": 1.6, "volume_Å³": 13.6, "moment_μB": 0.0, "atoms_near": "Ru -1.19 -1.11 2.08; Ru -0.11 -2.14 -1.76; Ru -0.29 2.57 -1.26; Ru 0.82 2.51 1.18; Ru 1.70 -1.70 1.62; Ta 2.13 1.77 -1.38; Ta -0.31 0.43 -3.07; Ru -2.02 2.35 0.61; Ru -2.31 -2.29 0.10; Ru -3.25 0.07 0.66; Ru 1.93 -0.89 -2.56; Ru 3.36 -0.53 -0.39; Ru 0.88 0.09 3.32; Ta -1.53 1.32 2.88; Ta -0.11 -3.51 0.59; Ta 2.99 0.98 1.72"}, "at_the_top": {"neighbours": {"Ru": {"count": 12, "shortest_Å": 2.68, "mean_Å": 3.22}, "Ta": {"count": 7, "shortest_Å": 3.04, "mean_Å": 3.51}}, "charge_e": 1.55, "volume_Å³": 14.1, "moment_μB": 0.0, "atoms_near": "Ru -1.03 -0.98 2.27; Ru 0.03 -2.17 -1.63; Ru 0.94 2.06 1.59; Ta 2.23 1.71 -1.17; Ru 1.87 -1.60 1.82; Ru -1.87 2.27 0.84; Ru -2.19 -2.25 0.25; Ta -0.21 0.16 -3.16; Ru 2.13 -0.91 -2.36; Ru -3.21 0.05 0.84; Ru 0.18 3.32 -0.35; Ta 0.04 -3.32 0.79; Ta -2.12 2.28 -1.68"}, "moving_most_across_the_top": "Ru, 2.8 Å from the guest", "at_the_end": {"neighbours": {"Ru": {"count": 11, "shortest_Å": 2.7, "mean_Å": 3.17}, "Ta": {"count": 6, "shortest_Å": 3.11, "mean_Å": 3.43}}, "charge_e": 1.54, "volume_Å³": 14.1, "moment_μB": 0.0}, "jump_Å": 1.18, "neighbours_left_behind": 4, "other_atoms_that_moved_over_1_Å": ["Ta 1.0", "Ru 1.0", "Ru 1.0"], "band": [[0.0, 0.0], [0.0, 0.11], [0.1, 0.3], [0.1, 0.41], [0.2, 0.51], [0.4, 0.48], [0.7, 0.38], [0.9, 0.27], [1.0, 0.13], [1.1, 0.05], [1.2, 0.0]], "moved_with_spin": false, "rise_in_the_cell's_pressure_from_start_to_top_GPa": -0.12, "estimated_change_at_a_relaxed_volume_eV": {"barrier": 0.0}}}, {"hop": 4, "cell": 3, "between_sites_of": "Ru", "no_barrier": "From both sites the guest relaxed to within 1 Å of one place, so it makes no hop between them.", "left_the_site": "With no vacancy beside it, the guest slid 1.1 Å off the site.", "no_binding": "The guest's places with and without the vacancy are 2.3 Å apart, so the difference between two sites would count as binding.", "doubts": ["At the start, the guest lies over 1 Å from its place in the hop of the host's own atom."], "substitution_energy_eV": {"r²SCAN": 0.48, "PBEsol": 0.36, "RPBE": 0.43}, "barrier_of_the_host's_own_atom_eV": {"r²SCAN": 0.39, "PBEsol": 0.33, "RPBE": 0.33}, "vacancy's_formation_energy_with_no_guest_eV": {"r²SCAN": 1.48, "PBEsol": 1.52, "RPBE": 1.36}, "in_r²SCAN": {"with_no_vacancy": {"distance_from_the_site_Å": 1.1, "neighbours": {"Ru": {"count": 11, "shortest_Å": 2.71, "mean_Å": 3.07}, "Ta": {"count": 6, "shortest_Å": 2.89, "mean_Å": 3.3}}, "charge_e": 1.58, "volume_Å³": 13.3, "moment_μB": 0.0}, "at_the_start": {"neighbours": {"Ru": {"count": 8, "shortest_Å": 2.63, "mean_Å": 3.05}, "Ta": {"count": 7, "shortest_Å": 2.85, "mean_Å": 3.36}}, "charge_e": 1.52, "volume_Å³": 14.0, "moment_μB": 0.0, "cell's_moment_μB": 0.4, "atoms_near": "Ru -1.51 -0.38 -2.12; Ru 0.73 -1.50 2.19; Ta 1.51 1.56 1.84; Ru -0.47 2.84 0.78; Ru -1.12 -2.79 -0.01; Ru 0.98 -2.70 -1.20; Ru 2.95 1.00 -0.31; Ta 1.85 -0.28 -2.65; Ta -3.20 -0.59 -0.29; Ru -2.05 -1.34 2.17; Ta -2.37 2.21 -0.80; Ta -2.29 1.30 2.11; Ta -0.07 2.37 -2.52; Ru 3.11 -0.82 1.48"}}}], "run_times": ["r²SCAN relaxations and elastic bands in our DFT code, for a hop into a vacancy, 3 runs (99 atoms): 30 to 74 s each on one H200.", "searches for lower electronic states, and single points in r²SCAN, PBEsol and RPBE, in our DFT code, 6 runs (99 to 100 atoms): 44 to 164 s each on one H200.", "a search for paths on the learned potential PET-MAD-S 1.6, 4 runs (99 atoms): 42 to 575 s each on 4 vCPUs (Intel Xeon).", "r²SCAN relaxations and elastic bands in our DFT code, for a hop into a vacancy, 5 runs (99 atoms): 20 to 50 s each on one H100.", "searches for lower electronic states, and single points in r²SCAN, PBEsol and RPBE, in our DFT code, 9 runs (99 to 100 atoms): 46 to 146 s each on one H100.", "r²SCAN relaxations in our DFT code, of a guest on the host's site, 4 runs (100 atoms): 373 to 978 s each on 8 vCPUs (AMD EPYC 9755).", "r²SCAN relaxation of an element's crystal in our DFT code, 2 runs (2 atoms): 12 to 22 s each on 8 vCPUs (AMD EPYC).", "PBEsol relaxation of an element's crystal in our DFT code, 2 runs (2 atoms): 9 to 14 s each on 8 vCPUs (AMD EPYC).", "RPBE relaxation of an element's crystal in our DFT code, 2 runs (2 atoms): 8 to 13 s each on 8 vCPUs (AMD EPYC)."]}